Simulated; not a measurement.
{"formula": "Li7Pb2", "space_group": "P-3m1", "property": "plasma frequency and Fermi velocity", "method": {"name": "r²SCAN", "program": "The DFT code and BoltzTraP2 26.3.1", "known_error": "In our tests on 28 metals, its plasma frequencies missed the measured ones by 13% in the median and were mostly too high, most of all in the magnets Fe and FeSn, at 1.7 and 2.6 times the measured."}, "notes": ["BoltzTraP2 interpolated the bands from 161 irreducible k-points. The sums over the Fermi surface are at 300 K, without spin–orbit coupling. The plasma frequency is Drude's, unscreened. All electrons are taken to have one mean free path λ, which isn't calculated. Correlations that make electrons heavier are left out."], "caution": "The crystal's structure or ground state is in some doubt; see the notes after the results.", "values": {"plasma_frequency_eV": 3.71, "rms_fermi_velocity_1e5_m_per_s": 6.62, "resistivity_times_mean_free_path_1e-16_ohm_m2": 24.7, "lowest_plasma_frequency_eV": 2.62, "highest_plasma_frequency_eV": 4.15, "resistivity_times_mean_free_path_along_best_axis_1e-16_ohm_m2": 20.3, "resistivity_times_mean_free_path_along_worst_axis_1e-16_ohm_m2": 43.5}, "structure": {"cell": {"a": 4.727, "c": 8.584}, "sites": [["Li", "1a", 0, 0, 0], ["Li", "2c", 0, 0, 0.3203], ["Li", "2d", "1/3", "2/3", 0.1032], ["Li", "2d", "1/3", "2/3", 0.4235], ["Pb", "2d", "1/3", "2/3", 0.7627]], "relaxed_in": "r²SCAN", "starting_structure": "a measured one from the Crystallography Open Database"}, "ground_state": {"method": "r²SCAN", "program": "dft", "energy_above_hull_meV_per_atom": 0, "magnetic_order": "none"}, "notes_on_the_results": {"notes": ["The plasma frequency is 4.15 eV in the ab plane and 2.62 along c, with a root mean square of 3.71.", "The resistivity times λ is 20.3 × 10⁻¹⁶ Ω m² in the ab plane and 43.5 along c, with a harmonic mean of 24.7.", "The remaining notes are on the crystal's structure and ground state.", "Learned potentials relaxed some other structures of this formula and put them higher, and DFT didn't calculate them, so one may still be lower."]}, "run_times": {"this_property": ["r²SCAN single point with band energies (9 atoms, 375 k-points, bands at 69 k-points): 12 s on 4 vCPUs (AMD EPYC).", "r²SCAN single point with band energies, 2 runs (9 atoms, 375 k-points): 6 s (bands at 161 k-points) and 8 s (bands at 320 k-points) on 16 vCPUs (AMD EPYC).", "BoltzTraP2, band interpolation and Boltzmann transport, 2 runs (9 atoms, 6 bands): 5 s (69 irreducible k-points) and 8 s (161 irreducible k-points) on 4 vCPUs (Intel Xeon).", "Together these used 5.4 vCPU-minutes."]}}